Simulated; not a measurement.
{"formula": "Rb2Cu2TiS4", "space_group": "P4_2/mcm", "property": "an insulator's quasiparticle gap, as photoemission measures it", "method": {"name": "G₀W₀, starting from the crystal as relaxed in r²SCAN", "program": "dft", "settings": {"start": "r²SCAN"}, "as_run": ["G₀W₀ from r²SCAN, by the DFT code, on the structure that r²SCAN relaxed in the DFT code, with the screening's full dependence on frequency and without spin–orbit coupling or phonons."], "by_quantity": ["band gap, least direct gap: G₀W₀ from r²SCAN"], "in_general": "One step of many-body perturbation theory corrects a starting functional's band edges for screened exchange and correlation. Excitons, phonons and spin–orbit coupling, which usually lower absorption edges, are left out. Started from r²SCAN it averaged 0.1 eV above 24 simple solids' measured gaps, and started from HSE06 0.3, scattering by 0.2. Those tests extrapolated the basis, where this calculation takes the DFT code's correction for it, and their errors needn't hold where compact d or f levels form a band edge. The DFT code calculates the quasiparticle levels. Our own scripts extrapolate them in k-points, apply the DFT code's correction for the incomplete basis, interpolate the corrections onto the crystal's denser bands, and for heavy atoms may estimate spin–orbit coupling from its effect in r²SCAN."}, "notes": ["G₀W₀ from r²SCAN, by the DFT code, on the structure that r²SCAN relaxed in the DFT code, with the screening's full dependence on frequency and without spin–orbit coupling or phonons."], "caution": "Some of these results are doubtful; see the notes after them.", "structure": {"cell": {"a": 5.591, "c": 13.294}, "sites": [["Rb", "4i", 0.2611, 0.2611, 0], ["Cu", "4e", 0, 0.5, 0.25], ["Ti", "2b", 0, 0, 0.25], ["S", "8o", 0.2387, 0.2387, 0.3454]], "relaxed_in": "r²SCAN", "starting_structure": "a measured one from the Crystallography Open Database"}, "values": {"band_gap_by_G₀W₀_from_r²SCAN_in_eV": 2.98, "least_direct_gap_by_G₀W₀_from_r²SCAN_in_eV": 3.25, "excess_of_the_least_direct_gap_over_the_band_gap_by_G₀W₀_from_r²SCAN_in_eV": 0.27}, "notes_on_the_results": {"notes": ["Band gap by G₀W₀: 2.98 eV, indirect, from M to Γ. The least direct gap is 3.25 eV, at Γ.", "In r²SCAN, G₀W₀'s two edge states lie 1.85 eV apart. With bare exact exchange in place of r²SCAN's exchange and correlation they would lie 11.9 eV apart, so screening takes back 9.0 eV. The quasiparticles' weights Z are 0.71 at the top and 0.76 at the bottom.", "Convergence: 16 k-points, with the screening and the empty bands cut off at 100 eV, give an unconverged 2.73 eV between the final edge states. Extrapolating the mesh, from 8 and 16 points, changes that by −0.02 eV. The DFT code's own correction for the incomplete basis, taken from two further runs on that finer mesh, one without it and one with it and with the program's own choice of bands and screening cutoff, changes those states' separation by +0.27 eV. The numerical error is about ±0.25 eV, mostly from the basis. That error's share from the basis isn't measured for this crystal, but is taken as 40% of the correction, and at least 0.25 eV.", "The compact d levels of Cu and Ti converge very slowly with the basis in GW, so where they form a band edge, the gap rests on the DFT code's correction for that basis, and may be off by a few tenths of an eV. But its accuracy isn't established for Ti, where the error may be larger. Spin–orbit coupling changes r²SCAN's gap by under 0.02 eV."], "on_the_method": {"caveats": ["The compact d levels of Cu and Ti converge very slowly with the basis in GW, so where they form a band edge, the gap rests on the DFT code's correction for that basis, and may be off by a few tenths of an eV. But its accuracy isn't established for Ti, where the error may be larger.", "The numerical error is about ±0.25 eV, mostly from the basis. That error's share from the basis isn't measured for this crystal, but is taken as 40% of the correction, and at least 0.25 eV."], "uncertainty_of_the_calculation": {"band gap": "0.25 eV"}}}, "run_times": {"this_calculation": ["G₀W₀@r²SCAN quasiparticle energies with their ground state (18 atoms, 8 k-points, 1,036 bands, 100 eV screening cutoff): 42 s on 4 vCPUs (AMD EPYC).", "G₀W₀@r²SCAN quasiparticle energies with their ground state (18 atoms, 16 k-points, 1,036 bands, 100 eV screening cutoff): 25 s on 16 vCPUs (AMD EPYC).", "G₀W₀@r²SCAN quasiparticle energies without the basis correction, with their ground state (18 atoms, 16 k-points, 1,036 bands, 100 eV screening cutoff): 61 s on 4 vCPUs (Intel Xeon).", "G₀W₀@r²SCAN quasiparticle energies with the basis correction, with their ground state (18 atoms, 16 k-points, 620 bands, 101 eV screening cutoff): 52 s on 4 vCPUs (Intel Xeon).", "r²SCAN+SOC single point with band energies (18 atoms, 32 k-points, with a search for the band edges over many further k-points): 14 s on 16 vCPUs (AMD EPYC).", "r²SCAN single point with band energies (18 atoms, 32 k-points, bands at 1 k-point): 8 s on 4 vCPUs (AMD EPYC).", "Together these used 21 vCPU-minutes."]}}